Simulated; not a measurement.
{"formula": "ScOCl", "space_group": "Pmmn", "property": "Seebeck coefficient against doping and temperature", "of": {"carriers": "holes"}, "method": {"name": "Boltzmann equation at a constant relaxation time, on r²SCAN's bands with spin–orbit coupling and without rVV10", "program": "The DFT code and BoltzTraP2 26.3.1", "known_error": "In our only tests with gaps over 1 eV in r²SCAN, on three oxides and TiCoSb, whose gaps reach 2.2 eV, it fell short of all 14 measured coefficients, typically by a third. Our checks add no k-points between the lines that a note describes, so a value can occasionally be off by several times what they show, above all where many bands cross near an edge, as in a supercell."}, "notes": ["Each mass is that of one parabolic band with as many holes and the same conductivity or Seebeck coefficient.", "The values without an axis are for grains of all orientations side by side.", "While one sign of carrier conducts, the coefficient depends on how the relaxation time changes with energy, and not on its length. The second set of values has scattering in proportion to the density of states, which in doped crystals missed measurements by more, nearly always falling short, and sometimes had the wrong sign.", "Doping only moves the Fermi level in the static crystal's bands, which is crude at 10²¹ per cm³. Phonon drag and polarons are left out, and whether the crystal can be so doped or so heated isn't calculated.", "The remaining notes are on the crystal's structure and ground state.", "The gap in r²SCAN+rVV10 is typically 20 to 30% too narrow, by our tests."], "caution": "Some of these results are doubtful; see the notes after them.", "values": {"net_doping_per_cm3": [1e+18, 1e+19, 1e+20, 1e+21], "seebeck_coefficient_microvolt_per_K": {"300 K": [697, 499, 309, 145], "600 K": [809, 610, 413, 224], "900 K": [865, 666, 469, 274]}, "seebeck_coefficient_with_scattering_by_density_of_states_microvolt_per_K": {"300 K": [552, 355, 171, 65], "600 K": [700, 502, 308, 138], "900 K": [780, 581, 384, 199]}, "seebeck_coefficient_by_axis_microvolt_per_K": {"a": {"300 K": [657, 459, 272, 120], "600 K": [791, 593, 397, 216], "900 K": [869, 670, 473, 283]}, "b": {"300 K": [742, 544, 347, 158], "600 K": [811, 613, 415, 218], "900 K": [850, 652, 454, 256]}, "c": {"300 K": [681, 484, 297, 158], "600 K": [848, 650, 453, 271], "900 K": [907, 709, 511, 316]}}, "conductivity_over_relaxation_time_1e18_per_ohm_m_s": {"300 K": [0.014, 0.14, 1.3, 11], "600 K": [0.0098, 0.098, 0.97, 9.0], "900 K": [0.008, 0.08, 0.79, 7.6]}, "conductivity_over_relaxation_time_by_axis_1e18_per_ohm_m_s": {"a": {"300 K": [0.019, 0.19, 1.7, 12], "600 K": [0.01, 0.1, 1.0, 9.0], "900 K": [0.0082, 0.082, 0.82, 7.7]}, "b": {"300 K": [0.018, 0.18, 1.8, 19], "600 K": [0.015, 0.15, 1.5, 15], "900 K": [0.012, 0.12, 1.2, 12]}, "c": {"300 K": [0.0044, 0.044, 0.41, 3.1], "600 K": [0.0035, 0.035, 0.35, 3.4], "900 K": [0.0035, 0.035, 0.35, 3.5]}}, "fermi_level_below_the_valence_band_top_eV": {"300 K": [-0.13, -0.07, -0.01, 0.07], "600 K": [-0.35, -0.23, -0.11, 0.02], "900 K": [-0.58, -0.41, -0.23, -0.04]}, "conductivity_mass_in_electron_masses": {"300 K": [2.0, 2.0, 2.1, 2.5], "600 K": [2.9, 2.9, 2.9, 3.1], "900 K": [3.5, 3.5, 3.6, 3.7]}, "seebeck_mass_in_electron_masses": {"300 K": [4.8, 4.9, 5.1, 5.8], "600 K": [5.7, 5.7, 5.8, 5.9], "900 K": [5.9, 5.9, 5.9, 6.0]}, "highest_power_factor_over_relaxation_time_1e10_W_per_m_K2_s": {"300 K": 23, "600 K": 45, "900 K": 57}, "doping_at_that_power_factor_per_cm3": {"300 K": 1e+21, "600 K": 1e+21, "900 K": 1e+21}, "seebeck_coefficient_at_that_power_factor_microvolt_per_K": {"300 K": 147, "600 K": 224, "900 K": 274}, "gap_of_these_bands_eV": 4.77}, "structure": {"origin_choice": 2, "cell": {"a": 3.46, "b": 3.941, "c": 8.097}, "sites": [["Sc", "2a", 0.25, 0.25, 0.1162], ["O", "2b", 0.25, 0.75, 0.0384], ["Cl", "2b", 0.25, 0.75, 0.6606]], "relaxed_in": "r²SCAN+rVV10", "starting_structure": "a calculated one from the Materials Cloud three-dimensional crystals database, as copied in the data set Massive Atomic Diversity"}, "ground_state": {"method": "r²SCAN+rVV10", "program": "dft", "energy_above_hull_meV_per_atom": 18, "magnetic_order": "none"}, "notes_on_the_results": {"notes": ["The bands have a gap of 4.77 eV, against a gap of 4.78 eV without spin–orbit coupling.", "Within 0.3 eV of their top, the valence bands have maxima at Γ (one valley), at a point near k = (0.37, 0, 0) (2 valleys, 0.03 eV lower), at the zone-boundary point k = (0.5, 0, 0.5) (one valley, 0.09 eV lower), at Γ (one valley, 0.12 eV lower) and further off at other points. Here k is in the reciprocal axes of the conventional cell. Valleys with a barrier of under 15 meV between them count as one. Where two bands cross, the interpolation can make the crossing look like a valley.", "The sums count the calculated bands' states within 1.2 eV of the band edges, with BoltzTraP2's limit on the Fermi function's argument (fd._FD_XMAX) set to 60. For the second set, our script finds the mean squared velocity at each energy in bins of 0.005 meV, on up to eight randomly shifted k-meshes.", "BoltzTraP2 interpolated the bands from 632 k-points that symmetry leaves distinct, and misses further points near the edges by about 1 meV. The crystal's lattice planes lie up to 8.1 Å apart, so each k-point near a band edge was put on a line of 12 across the zone, at right angles to those planes. As a check, the sums were repeated with lines of half as many, and with a Fourier series that is smoother from one line to the next, each time with other random shifts. That changes the given tables of Seebeck coefficients and conductivities by 2% or less, with a coefficient's size taken as at least 86 μV/K and at most 500.", "The highest power factor is sought among the dopings of 10¹⁷ to 10²¹ per cm³ that give the coefficient the carriers' own sign, and leave the Fermi level within 0.5 eV of the gap. At 600 and 900 K it is still rising at one of those limits.", "The remaining notes are on the crystal's structure and ground state.", "The crystal lies 18 meV per atom above another structure of this formula, one built by analogy with a form of YOCl, in space group R-3m."]}, "run_times": {"this_property": ["r²SCAN single point, 2 runs (6 atoms): 5 s (80 k-points) and 8 s (336 k-points) on 4 vCPUs (AMD EPYC).", "r²SCAN single point with band energies, 2 runs (6 atoms, 80 k-points): 5 s (bands at 4 k-points) and 9 s (bands at 127 k-points) on 4 vCPUs (AMD EPYC).", "r²SCAN+SOC single point with band energies, 2 runs (6 atoms, 80 k-points): 4 s (bands at 72 k-points) and 17 s (bands at 183 k-points) on 16 vCPUs.", "r²SCAN+SOC single point with band energies (6 atoms, 80 k-points, bands at 34 k-points): 9 s on 4 vCPUs (AMD EPYC).", "r²SCAN+SOC single point with band energies, 2 runs (6 atoms, 80 k-points): 30 s (bands at 193 k-points) and 34 s (bands at 192 k-points) on 4 vCPUs (Intel Xeon).", "BoltzTraP2, band interpolation and Boltzmann transport, 3 runs (6 atoms, 13 bands): from 40 s (632 irreducible k-points) to 43 s (359 irreducible k-points) on 4 vCPUs (AMD EPYC), summing to 2.1 min.", "BoltzTraP2, band interpolation and search for valleys (6 atoms, 13 bands, 253 irreducible k-points): 5 s on 4 vCPUs (AMD EPYC).", "Together these used 21 vCPU-minutes."]}}